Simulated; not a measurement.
{"formula": "Pd8BiAs2", "space_group": "P-1", "property": "plasma frequency and Fermi velocity", "method": {"name": "r²SCAN", "program": "The DFT code and BoltzTraP2 26.3.1", "known_error": "In our tests on 28 metals, its plasma frequencies missed the measured ones by 13% in the median and were mostly too high, most of all in the magnets Fe and FeSn, at 1.7 and 2.6 times the measured."}, "notes": ["BoltzTraP2 interpolated the bands from 4846 irreducible k-points. The sums over the Fermi surface are at 300 K, without spin–orbit coupling. The plasma frequency is Drude's, unscreened. All electrons are taken to have one mean free path λ, which isn't calculated. Correlations that make electrons heavier are left out."], "structure": {"cell": {"a": 4.839, "b": 5.728, "c": 7.368, "alpha": 110.75, "beta": 104.53, "gamma": 98.51}, "sites": [["Pd", "2i", 0.1532, 0.8926, 0.3628], ["Pd", "2i", 0.2006, 0.4247, 0.3911], ["Pd", "2i", 0.2476, 0.5837, 0.9562], ["Pd", "2i", 0.3865, 0.9078, 0.7647], ["Bi", "1a", 0, 0, 0], ["As", "2i", 0.4026, 0.3078, 0.6822]], "relaxed_in": "r²SCAN", "starting_structure": "a calculated one from the Alexandria database"}, "values": {"plasma_frequency_eV": 3.65, "rms_fermi_velocity_1e5_m_per_s": 5.12, "resistivity_times_mean_free_path_1e-16_ohm_m2": 20.0, "lowest_plasma_frequency_eV": 3.07, "highest_plasma_frequency_eV": 4.3, "resistivity_times_mean_free_path_along_best_axis_1e-16_ohm_m2": 14.5, "resistivity_times_mean_free_path_along_worst_axis_1e-16_ohm_m2": 27.3}, "ground_state": {"method": "r²SCAN", "program": "dft", "energy_above_hull_meV_per_atom": 0, "magnetic_order": "none"}, "notes_on_the_results": {"notes": ["The plasma frequency is 4.30 eV at 15° from a, 3.47 at 16° from [111] and 3.07 at 7° from [01−1], with a root mean square of 3.65. On their own k-mesh, these sums have 0.32 states per eV and atom at the Fermi level.", "The resistivity times λ is 14.5 × 10⁻¹⁶ Ω m² at 10° from a, 22.7 at 23° from the normal to the ac plane and 27.3 at 10° from [01−1], with a harmonic mean of 20.0."]}, "run_times": {"this_property": ["r²SCAN single point with band energies, 12 runs (11 atoms, 270 k-points): from 18 s (bands at 320 k-points) to 48 s (bands at 969 k-points) on 16 vCPUs (AMD EPYC), summing to 6.4 min.", "BoltzTraP2, band interpolation and Boltzmann transport, 3 runs (11 atoms, 6 bands): from 3 s (232 irreducible k-points) to 10 s (1,711 irreducible k-points) on 4 vCPUs (AMD EPYC), summing to 18 s.", "BoltzTraP2, band interpolation and Boltzmann transport (11 atoms, 6 bands, 4,846 irreducible k-points): 60 s on 32 vCPUs (AMD EPYC).", "Together these used 2.3 vCPU-hours."]}}